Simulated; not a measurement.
{"formula": "YbP", "space_group": "Fm-3m", "property": "the elastic constants, and the bulk, shear and Young's moduli", "method": {"name": "small strains, starting from the crystal as relaxed in BLYP", "program": "our DFT code", "run_in": "BLYP", "as_run": ["Our DFT code strained the relaxed crystal, in BLYP."], "in_general": "The cell is strained slightly along each independent direction, its atoms are relaxed, and the elastic constants are read from the stresses, in the ground state's own method and magnetic order. The moduli are Hill's means for a dense polycrystal at 0 K. They say how a perfect crystal gives at first, and nothing of when it yields or breaks. Our DFT code, VASP or ABINIT gives the forces and stresses, and our own scripts fit the constants to them. Outside our DFT code they also relax the atoms, and they correct VASP's stress for its cutoff."}, "notes": ["Our DFT code strained the relaxed crystal, in BLYP."], "values": {"bulk_modulus_in_GPa": 59, "shear_modulus_in_GPa": 35, "Young's_modulus_in_GPa": 89}, "structure": {"cell": {"a": 5.732}, "sites": [["Yb", "4a", 0, 0, 0], ["P", "4b", 0.5, 0.5, 0.5]], "relaxed_in": "BLYP", "starting_structure": "a calculated one from the Materials Project"}, "notes_on_the_results": {"notes": ["Elastic constants in GPa (atoms relaxed under strains of about 2%): C₁₁ = 137, C₁₂ = 20.7, C₄₄ = 25.0.", "A polycrystal, by Hill's mean: bulk modulus 59.5 GPa, shear modulus 35.4 GPa, Young's modulus 88.5 GPa, Poisson's ratio 0.25."]}, "run_times": {"this_calculation": ["Our DFT code, BLYP relaxation in a fixed cell for the elastic constants, 2 runs (2 atoms, 20×20×20 k-mesh, 1 step): 5 to 9 s each on 16 vCPUs."]}}